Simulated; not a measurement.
{"formula": "CuMgPtO4", "space_group": "Imma", "property": "Bader charges", "method": {"name": "r²SCAN+U (U = 3 eV on Cu), with Bader's analysis of the density", "program": "our DFT code", "known_error": "In our tests on over 100 crystals, our DFT code's and VASP's mean charges of an element differed by 0.01 e in the median, and by about 0.3 e at most, in perchlorates, where our DFT code's match a calculation with all the electrons."}, "notes": ["Sites are numbered by element in the order of the structure's list, and are given only where an element's atoms differ by 0.05 e or more.", "A Bader charge is not an oxidation state: in a salt it's usually smaller, and in an alloy it also counts how the atoms share the space.", "Our own script averages the atoms' charges, and gives any maximum of the density on a bond between two like atoms of a non-metal or metalloid to those atoms.", "The values leave out spin–orbit coupling.", "The remaining notes are on the crystal's structure and ground state.", "In our tests on ten oxides and oxychlorides of divalent Cu, the gap in r²SCAN with a U missed measured ones by 0.4 eV on average, and was from 1.0 too narrow to 0.4 too wide.", "r²SCAN+U can choose the wrong magnetic order, or give one to a crystal that really has none.", "Where Cu is beyond divalent, the gap and the moments can be false: r²SCAN with a U gave both to LaCuO₃, whose films are paramagnetic metals (Wang et al., arXiv:2504.07369, 2025)."], "values": {"mean_charges_e": {"Cu": 1.21, "Mg": 1.75, "Pt": 1.61, "O": -1.14}, "charges_of_unlike_sites_e": {"O1": -1.18, "O2": -1.11}, "mean_basin_volumes_Å3": {"Cu": 9.3, "Mg": 5.4, "Pt": 12.3, "O": 12.9}}, "structure": {"cell": {"a": 5.786, "b": 6.085, "c": 8.923}, "sites": [["Cu", "4c", 0.25, 0.25, 0.25], ["Mg", "4e", 0, 0.25, 0.6569], ["Pt", "4a", 0, 0, 0], ["O", "8h", 0, 0.0302, 0.226], ["O", "8i", 0.2272, 0.25, 0.9779]], "relaxed_in": "r²SCAN+U (U = 3 eV on Cu)", "starting_structure": "a calculated one from the Alexandria database"}, "ground_state": {"method": "r²SCAN+U", "program": "our DFT code", "energy_above_hull_meV_per_atom": 30, "magnetic_order": "antiferromagnetic"}, "run_times": {"this_property": ["Our DFT code, r²SCAN+U single point with Bader charges (28 atoms, 180 k-points, spin-polarised): 2.1 min on 16 vCPUs (AMD EPYC)."]}}